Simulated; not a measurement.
{"formula": "FrICl6", "space_group": "R-3m", "property": "refractive index and optical absorption", "method": {"name": "r²SCAN+rVV10 by independent particles, moved to HSE06's gap, without excitons, local fields, phonons or spin–orbit coupling", "program": "dft", "known_error": "In our tests on 54 crystals with direct gaps over 1.2 eV, it missed the refractive index measured below the gap by 3% on average, while Abbe numbers were about a quarter too high, and absorption near the edge was often only half the measured."}, "notes": ["The onsets share the error of HSE06's gap. In our tests on 150 semiconductors to which it gave 1 to 4 eV, HSE06 missed the measured gap by 0.3 eV on average, and was up to about 1 eV too narrow in ionic ones.", "Coordinates of k are in the reciprocal axes of the conventional cell.", "The remaining notes are on the crystal's structure and ground state.", "Nearly all the compounds of Fr from which the hull is built are copies of like elements' compounds, so a missing competing phase is likelier than usual.", "The gap of a halide in r²SCAN+rVV10 is typically 25 to 35% too narrow, by our tests.", "With spin–orbit coupling a gap in r²SCAN+rVV10 is usually too narrow, so it needn't be nearer the real one than the gap without."], "caution": "Some of these results are doubtful; see the notes after them.", "structure": {"cell": {"a": 9.896, "c": 8.994}, "sites": [["Fr", "3a", 0, 0, 0], ["I", "3b", 0, 0, 0.5], ["Cl", "18h", 0.1177, 0.8823, 0.663]], "relaxed_in": "r²SCAN+rVV10", "starting_structure": "a guess, made by putting other elements into another crystal's structure, with its cell estimated from like compounds, by learned potentials and a fit to DFT's volumes"}, "values": {"refractive_index_at_long_wavelengths": 2.2, "electronic_permittivity": 4.85, "refractive_index_at_589_nm": 2.45, "refractive_index_at_589_nm_by_polarisation": {"across c": 2.42, "along c": 2.49}, "birefringence_at_long_wavelengths": 0.058, "birefringence_at_589_nm": 0.073, "abbe_number": 4.8, "onset_of_direct_absorption_at_1_per_μm_eV": 2.91, "onset_above_band_gap_eV": 0.05, "onset_of_direct_absorption_at_10_per_μm_eV": 2.97, "direct_absorption_at_589_nm_per_μm": 0, "efficiency_of_an_ideal_solar_cell_0.5_μm_thick_by_direct_absorption_percent": 5.6}, "ground_state": {"method": "r²SCAN+rVV10", "program": "dft", "energy_above_hull_meV_per_atom": 13, "magnetic_order": "none"}, "notes_on_the_results": {"notes": ["Every transition is moved up by 0.46 eV, which makes the least direct gap 2.91 eV, as in HSE06. The band gap in HSE06 is 2.85 eV, and without phonons nothing is absorbed between the two.", "The transition across r²SCAN+rVV10's least direct gap, at a point near k = (0.01, 0.01, 0.76), is allowed: its Kane energy 2|p|²/m is 2.56 eV, as a mean over polarisations (3.8 across c and 0.00 along c). That is summed over the 2 transitions within about 0.03 eV of the lowest.", "The polarisations' onsets lie close together: their spread, from where one reaches 1 per μm to where all do, is 0.07 eV.", "Up to 10 eV, the mean ε₂, smoothed by 0.1 eV, has peaks of 10 at 3.2 eV and 8.0 at 5.0 eV.", "Sunlight (AM1.5G) offers 2.7 mA/cm² above the band gap of 2.85 eV, of which a film 500 nm thick on a mirror, with no reflection at its front, absorbs 2.4 by direct transitions. With only the radiative loss of a perfect absorber with that gap, a film's efficiency would be 5.6%.", "Spin–orbit coupling, which is left out, narrows the least direct gap by 0.48 eV, and may move the onsets by as much. The Abbe number would be lower, with the edge so near to blue light. A solar cell's efficiency could be far from this one."]}, "run_times": {"this_property": ["HSE06 single point with band energies (8 atoms, 54 k-points, bands at 5 k-points): 24 s on 16 vCPUs (Intel Xeon).", "r²SCAN+rVV10 single point with independent-particle optics, 2 runs (8 atoms, 80 k-points): 15 s (1 k-point for the optics, 17 empty bands) and 93 s (45 empty bands, k·p interpolation between the k-points) on 4 vCPUs (AMD EPYC).", "Together these used 14 vCPU-minutes."]}}